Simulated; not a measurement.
{"formula": "K2SiO2(NH2)2", "space_group": "P2_1/c", "property": "Seebeck coefficient against doping and temperature", "of": {"carriers": "electrons"}, "method": {"name": "Boltzmann equation at a constant relaxation time, on r²SCAN's bands with spin–orbit coupling", "program": "The DFT code and BoltzTraP2 26.3.1", "known_error": "In our only tests with gaps over 1 eV in r²SCAN, on three oxides and TiCoSb, whose gaps reach 2.2 eV, it fell short of all 14 measured coefficients, typically by a third. Our checks add no k-points between the lines that a note describes, so a value can occasionally be off by several times what they show, above all where many bands cross near an edge, as in a supercell."}, "notes": ["Each mass is that of one parabolic band with as many electrons and the same conductivity or Seebeck coefficient.", "The values without an axis are for grains of all orientations side by side. In so low a symmetry the axes are the conductivity's principal ones, which are found anew at each doping and temperature.", "While one sign of carrier conducts, the coefficient depends on how the relaxation time changes with energy, and not on its length. The second set of values has scattering in proportion to the density of states, which in doped crystals missed measurements by more, nearly always falling short, and sometimes had the wrong sign.", "The highest power factor is sought among the dopings of 10¹⁷ to 10²¹ per cm³ that give the coefficient the carriers' own sign, and leave the Fermi level within 0.5 eV of the gap.", "Doping only moves the Fermi level in the static crystal's bands, which is crude at 10²¹ per cm³. Phonon drag and polarons are left out, and whether the crystal can be so doped or so heated isn't calculated.", "The remaining notes are on the crystal's structure and ground state.", "The gap in r²SCAN is typically 20 to 30% too narrow, by our tests."], "caution": "Some of these results are doubtful; see the notes after them.", "structure": {"cell": {"a": 6.621, "b": 9.942, "c": 7.582, "beta": 90.99}, "sites": [["K", "4e", 0.1523, 0.0647, 0.3403], ["K", "4e", 0.163, 0.6941, 0.5241], ["Si", "4e", 0.2885, 0.0768, 0.7543], ["O", "4e", 0.1016, 0.1661, 0.6816], ["O", "4e", 0.2803, 0.5792, 0.2001], ["N", "4e", 0.2857, 0.0951, 0.9863], ["N", "4e", 0.4734, 0.6384, 0.813], ["H", "4e", 0.246, 0.1878, 0.0327], ["H", "4e", 0.4124, 0.0687, 0.0552], ["H", "4e", 0.4449, 0.6219, 0.9432], ["H", "4e", 0.4483, 0.7378, 0.7872]], "relaxed_in": "r²SCAN", "starting_structure": "a calculated one from the Materials Project"}, "values": {"net_doping_per_cm3": [1e+18, 1e+19, 1e+20, 1e+21], "seebeck_coefficient_microvolt_per_K": {"300 K": [-399, -209, -66, null], "600 K": [-490, -294, -121, null], "900 K": [-543, -346, -163, null]}, "seebeck_coefficient_with_scattering_by_density_of_states_microvolt_per_K": {"300 K": [-354, -168, -42, null], "600 K": [-442, -248, -85, null], "900 K": [-494, -298, -120, null]}, "seebeck_coefficient_by_axis_microvolt_per_K": {"best conducting": {"300 K": [-399, -209, -66, null], "600 K": [-490, -294, -121, null], "900 K": [-543, -346, -163, null]}, "second": {"300 K": [-399, -209, -66, null], "600 K": [-490, -294, -122, null], "900 K": [-544, -347, -164, null]}, "third": {"300 K": [-399, -209, -66, null], "600 K": [-489, -294, -121, null], "900 K": [-542, -346, -162, null]}}, "conductivity_over_relaxation_time_1e18_per_ohm_m_s": {"300 K": [0.058, 0.57, 5.5, null], "600 K": [0.056, 0.56, 5.4, null], "900 K": [0.055, 0.54, 5.3, null]}, "conductivity_over_relaxation_time_by_axis_1e18_per_ohm_m_s": {"best conducting": {"300 K": [0.059, 0.58, 5.6, null], "600 K": [0.057, 0.57, 5.5, null], "900 K": [0.056, 0.55, 5.4, null]}, "second": {"300 K": [0.058, 0.58, 5.6, null], "600 K": [0.057, 0.57, 5.5, null], "900 K": [0.055, 0.55, 5.4, null]}, "third": {"300 K": [0.056, 0.56, 5.3, null], "600 K": [0.054, 0.54, 5.2, null], "900 K": [0.053, 0.53, 5.1, null]}}, "fermi_level_above_the_conduction_band_bottom_eV": {"300 K": [-0.05, 0.01, 0.16, null], "600 K": [-0.16, -0.04, 0.14, null], "900 K": [-0.3, -0.11, 0.12, null]}, "conductivity_mass_in_electron_masses": {"300 K": [0.49, 0.49, 0.51, null], "600 K": [0.5, 0.5, 0.52, null], "900 K": [0.52, 0.52, 0.53, null]}, "seebeck_mass_in_electron_masses": {"300 K": [0.48, 0.48, 0.49, null], "600 K": [0.49, 0.49, 0.49, null], "900 K": [0.49, 0.49, 0.5, null]}, "highest_power_factor_over_relaxation_time_1e10_W_per_m_K2_s": {"300 K": 2.9, "600 K": 8.0, "900 K": 14}, "doping_at_that_power_factor_per_cm3": {"300 K": 3e+19, "600 K": 8e+19, "900 K": 2e+20}, "seebeck_coefficient_at_that_power_factor_microvolt_per_K": {"300 K": -134, "600 K": -133, "900 K": -135}, "gap_of_these_bands_eV": 4.67}, "ground_state": {"method": "r²SCAN", "program": "dft", "energy_above_hull_meV_per_atom": 0, "magnetic_order": "none"}, "notes_on_the_results": {"notes": ["The bands have a gap of 4.67 eV, against a gap of 4.67 eV without spin–orbit coupling.", "Within 0.3 eV of their bottom, the conduction bands have minima at Γ (one valley).", "The sums count the calculated bands' states within 1.2 eV of the band edges, with BoltzTraP2's limit on the Fermi function's argument (fd._FD_XMAX) set to 60. For the second set, our script finds the mean squared velocity at each energy in bins of 0.005 meV, on up to eight randomly shifted k-meshes.", "BoltzTraP2 interpolated the bands from 576 k-points that symmetry leaves distinct, and misses further points near the edges by about 1 meV. The crystal's lattice planes lie up to 9.9 Å apart, so each k-point near a band edge was put on a line of 16 across the zone, at right angles to those planes. As a check, the sums were repeated with lines of half as many, and with a Fourier series that is smoother from one line to the next, each time with other random shifts. That changes the given tables of Seebeck coefficients and conductivities by 3% or less, with a coefficient's size taken as at least 86 μV/K and at most 500.", "A null Seebeck coefficient at one doping is where the Fermi level would lie over 0.5 eV beyond the gap, which wasn't calculated."]}, "run_times": {"this_property": ["r²SCAN+SOC single point with band energies, 3 runs (44 atoms, 24 k-points): from 45 s (bands at 32 k-points) to 1.8 min (bands at 85 k-points) on 16 vCPUs (Intel Xeon), summing to 3.6 min.", "r²SCAN+SOC single point with band energies, 3 runs (44 atoms, 24 k-points, bands at 153 k-points): 4.5 to 8.3 min each on 16 vCPUs (Intel Xeon), summing to 18 min.", "BoltzTraP2, band interpolation and Boltzmann transport, 3 runs (44 atoms, 21 bands): from 27 s to 32 s (both of those: 576 irreducible k-points) on 4 vCPUs (AMD EPYC), summing to 89 s.", "BoltzTraP2, band interpolation and search for valleys (44 atoms, 21 bands, 123 irreducible k-points): 3 s on 4 vCPUs (AMD EPYC).", "Together these used 5.8 vCPU-hours."]}}